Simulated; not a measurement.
{"formula": "Na9Sn4", "space_group": "P6_3/mmc", "property": "optical response and colour of a metal", "method": {"name": "r²SCAN", "program": "dft", "known_error": "In our tests on 21 metals, its reflectance near 633 nm missed the measured one by 4 percentage points in the median, but by 19 to 28 in copper, TiN and AuAl₂, and in an earlier test by 38 in VN."}, "notes": ["The spectrum is that of independent particles, without local fields or spin–orbit coupling. The free electrons' damping isn't calculated, but taken as 0.1 eV. The transitions between bands are smeared by 0.1 eV, and their lifetimes, which would smooth peaks and dips, are left out.", "A reflectance is a flat surface's at normal incidence, and the colour is that of its mirror reflection in daylight. They and ε are means over polarisations. The film is free-standing and has that mean ε, and the sunlight is AM1.5G. The sphere is far smaller than the wavelength, and a value for a range is a mean over photon energy.", "The lowest plasmon is taken as the first energy at which ε₁ rises through zero with an ε₂ under 2, or under 5 if that zero is sharp. The strongest peak of energy loss can lie far higher. Over 8 eV ε₁ often grazes zero, so the plasmon can be many eV wide, and another zero could have counted. Its energy hasn't been tested against measurement."], "values": {"unscreened_plasma_energy_of_free_electrons_eV": 2.78, "least_unscreened_plasma_energy_over_polarisations_eV": 1.59, "polarisation_of_plasmon_and_onset": "across c", "lowest_plasmon_eV": 9.77, "interband_onset_eV": null, "reflectance_percent": {"450 nm": 54, "550 nm": 39, "633 nm": 34, "650 nm": 33}, "permittivity_at_633_nm": {"ε1": 8.0, "ε2": 11}, "interband_ε2": {"0.5 eV": 10, "0.75 eV": 14, "1 eV": 9.7, "1.25 eV": 11, "1.5 eV": 9.9, "2 eV": 12, "3 eV": 15, "5 eV": 3.1}, "colour_CIELAB": {"L*": 69, "a*": 1, "b*": -15, "C*": 15}, "sunlight_absorbed_by_an_opaque_piece_percent": 56, "daylight_through_a_10_nm_film_percent": 31, "width_of_hyperbolic_range_eV": 0.02, "absorption_of_a_small_sphere_in_water_um2_per_um3": {"400 to 700 nm": 10, "700 to 1350 nm": 12}, "mean_interband_ε2_from_800_to_2500_nm": 11}, "structure": {"cell": {"a": 5.39, "c": 28.88}, "sites": [["Na", "2c", "1/3", "2/3", 0.25], ["Na", "4e", 0, 0, 0.1802], ["Na", "4f", "1/3", "2/3", 0.0179], ["Na", "4f", "1/3", "2/3", 0.1339], ["Na", "4f", "1/3", "2/3", 0.5927], ["Sn", "4e", 0, 0, 0.0511], ["Sn", "4f", "1/3", "2/3", 0.7013]], "relaxed_in": "r²SCAN", "starting_structure": "a measured one from the Crystallography Open Database"}, "ground_state": {"method": "r²SCAN", "program": "dft", "energy_above_hull_meV_per_atom": 0, "magnetic_order": "none"}, "notes_on_the_results": {"notes": ["The free electrons' plasma energy is 2.78 eV (3.2 across c and 1.6 along c). The plasmon is given for light polarised across c, where the crystal conducts best. That polarisation's ε₁ first rises through zero at 1.45 eV, but with an ε₂ of 3.7 that is too damped to count as a plasmon. With such a loss a zero counts only if its width is under a fifth of its energy, and this one's width is 0.54 eV. The lowest zero that is sharp, or has little loss, is the plasmon at 9.77 eV.", "Up to 8 eV, the mean ε₂ of the transitions between bands has local peaks of 16 at 0.7 eV and 19 at 2.8 eV. For light polarised across c, the ε₂ of the transitions between bands is already over 1 at 0.3 eV, the lowest energy that is looked at, so no onset is given. A clear window, in which it stays under 1 just above the plasmon, is looked for only where the plasmon lies under 5 eV.", "At 633 nm, by axis, ε is 6.4 + 4.5i across c and 11 + 25i along c. Depending on the polarisation, it reflects 25% across c and 53% along c, a contrast of 28 points.", "Between 0.5 and 5 eV, a small sphere of it in water absorbs with its most prominent peak at 1.33 eV, where its cross-section for each volume is 18 μm² per μm³ and ε is −1.6 + 4.7i for the polarisation that absorbs most. By 5 eV that cross-section has risen further, to 175. The sphere's plasmon needs ε₁ near −3.5 and a small ε₂.", "From 0.44 eV to 1.44 eV, ε₁ is negative for one polarisation and positive for another, and that is the widest of several such stretches. But to count as hyperbolic it has to be larger in size than ε₂ in both, and no such range is 0.05 eV wide. Within that stretch it comes nearest at 0.50 eV, where ε is −22 + 20i across c and 8.5 + 7.3i along c.", "The remaining notes are on the crystal's structure and ground state.", "The crystal's relaxation began in space group Cmcm with 26 atoms in the primitive cell, and ended within 0.03 Å of the higher symmetry of space group P6_3/mmc."]}, "run_times": {"this_property": ["r²SCAN single point with independent-particle optics (26 atoms, 96 k-points, 48-point k-mesh for the optics, 337 bands, k·p interpolation between the k-points): 2.2 min on 16 vCPUs (Intel Xeon)."]}}